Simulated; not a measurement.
{"formula": "BaAgGaSn2", "space_group": "I-4m2", "property": "electric field gradients and quadrupole couplings", "method": {"name": "r²SCAN", "program": "dft", "known_error": "In our tests on 74 crystals, 83 quadrupole couplings of various elements lay typically 10% from the measured ones, and within 25% four times in five, though small ones can be far off."}, "notes": ["The gradients are for atoms at rest. Vzz is the tensor's principal value of largest size. A coupling is the size of eQVzz/h, for the isotope's tabulated quadrupole moment Q (Stone, IAEA, INDC(NDS)-0833, 2021).", "Spin–orbit coupling is left out, which can move the gradients at and beside Sn. In our tests it moved some heavy elements' by next to nothing, and Bi's in Bi₂Se₃ by over half."], "caution": "Some of these results are doubtful; see the notes after them.", "values": {"sites": {"Ba": {"Vzz_1e21_V_per_m2": 2.4, "asymmetry": 0.0, "isotope": "137Ba", "quadrupole_coupling_size_MHz": 13.7, "highest_NQR_line_MHz": 6.85}, "Ag": {"Vzz_1e21_V_per_m2": -3.68, "asymmetry": 0.0}, "Ga": {"Vzz_1e21_V_per_m2": -5.6, "asymmetry": 0.0, "Vzz_axis": "along c", "isotope": "69Ga", "quadrupole_coupling_size_MHz": 23.1, "highest_NQR_line_MHz": 11.6}, "Sn": {"Vzz_1e21_V_per_m2": -12.9, "asymmetry": 0.05}}}, "structure": {"cell": {"a": 4.905, "c": 11.337}, "sites": [["Ba", "2a", 0, 0, 0], ["Ag", "2c", 0, 0.5, 0.25], ["Ga", "2d", 0, 0.5, 0.75], ["Sn", "4e", 0, 0, 0.3735]], "relaxed_in": "r²SCAN", "starting_structure": "a calculated one from the Alexandria database"}, "ground_state": {"method": "r²SCAN", "program": "dft", "energy_above_hull_meV_per_atom": 31, "magnetic_order": "none"}, "notes_on_the_results": {"notes": ["By Löwdin's projections, Ga's p orbital along the axis of Vzz holds 0.75 electrons, and the two across it 0.66 each on average. These counts move charge from anions to cations, so they compare only between sites with like neighbours, and to about 0.03 electron. In our tests an imbalance of under 0.2 electron followed the gradient poorly.", "At Ba, Ag and Sn, a coarser mesh of k-points may change the gradient by up to a quarter, or by 0.04 × 10²¹ V/m² where it is small."]}, "run_times": {"this_property": ["r²SCAN single point with electric field gradients (5 atoms, 3,200 k-points): 18 s on 16 vCPUs (AMD EPYC).", "r²SCAN single point with electric field gradients (5 atoms, 1,600 k-points): 33 s on 4 vCPUs (AMD EPYC).", "r²SCAN single point (5 atoms, 600 k-points): 17 s on 4 vCPUs (AMD EPYC).", "Together these used 8.1 vCPU-minutes."]}}